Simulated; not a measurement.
{"formula": "C8H4FN3O3", "space_group": "P-1", "property": "band gap", "method": {"name": "HSE06, without phonons or spin–orbit coupling, but for the values that name the coupling", "program": "dft", "known_error": ""}, "notes": ["HSE06's band edges were sought on its k-mesh, at points where the ground state's bands lie at or near their edges, and where its own levels pointed to a narrower gap. So a place that symmetry doesn't fix is usually taken from those bands, and is only rough.", "Coordinates of k are in the reciprocal axes of the conventional cell."], "values": {"band_gap_eV": 3.09, "gap_type": "indirect", "valence_top_at": "Γ", "conduction_bottom_at": "near k = (0.33, 0.46, −0.21)", "least_direct_gap_eV": 3.2, "least_direct_gap_at": "Γ", "band_gap_with_spin_orbit_eV": 3.09}, "structure": {"cell": {"a": 5.507, "b": 8.113, "c": 8.624, "alpha": 80.34, "beta": 89.39, "gamma": 80.54}, "sites": [["C", "2i", 0.0018, 0.1282, 0.2784], ["C", "2i", 0.0278, 0.2097, 0.1175], ["C", "2i", 0.0986, 0.3568, 0.8103], ["C", "2i", 0.0949, 0.7372, 0.155], ["C", "2i", 0.127, 0.8116, 1.0014], ["C", "2i", 0.2171, 0.3085, 0.083], ["C", "2i", 0.2507, 0.3806, 0.9265], ["C", "2i", 0.3341, 0.2657, 0.3407], ["H", "2i", 0.1577, 0.1038, 0.4983], ["H", "2i", 0.2737, 0.885, 0.9734], ["H", "2i", 0.3926, 0.4583, 0.8951], ["H", "2i", 0.4491, 0.2847, 0.4355], ["O", "2i", 0.1449, 0.9696, 0.6793], ["O", "2i", 0.2635, 0.6667, 0.4047], ["O", "2i", 0.3996, 0.8635, 0.2422], ["N", "2i", 0.1625, 0.1658, 0.3835], ["N", "2i", 0.2631, 0.7573, 0.2755], ["N", "2i", 0.3681, 0.3375, 0.1974], ["F", "2i", 0.1404, 0.4251, 0.6635]], "relaxed_in": "r²SCAN+rVV10", "starting_structure": "a measured one from the Crystallography Open Database"}, "ground_state": {"method": "r²SCAN+rVV10", "program": "dft", "energy_above_hull_meV_per_atom": 382, "band_gap_eV": 2.32, "magnetic_order": "none"}, "notes_on_the_results": {"notes": ["Spin–orbit coupling doesn't change the gap in r²SCAN on this structure, and so is taken not to change HSE06's.", "The remaining notes are on the crystal's structure and ground state.", "Its volume ends 7% smaller than in the measured structure from which it began. The calculation leaves out thermal and zero-point expansion."]}, "run_times": {"this_property": ["HSE06 single point with band energies (38 atoms, 24 k-points, bands at 5 k-points): 26 s on 16 vCPUs (AMD EPYC).", "r²SCAN single point, 2 runs (38 atoms): 8 s (24 k-points) and 13 s (112 k-points) on 16 vCPUs (AMD EPYC).", "r²SCAN single point with band energies, 3 runs (38 atoms, 24 k-points): from 7 s (bands at 15 k-points) to 20 s (bands at 125 k-points) on 16 vCPUs, summing to 36 s.", "r²SCAN+SOC single point with band energies (38 atoms, 24 k-points, with a search for the band edges over many further k-points): 19 s on 16 vCPUs (AMD EPYC).", "Together these used 27 vCPU-minutes.", "Of these, the runs added for a study of the band edges with spin–orbit coupling (methods run: r²SCAN, r²SCAN+SOC) used 20 vCPU-minutes.", "A calculation may also rest on runs that weren't added for it."]}}